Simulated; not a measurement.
{"film": "Mo", "face": "Mo(111)", "precursor": "MoCp(CO)2(NO)", "co_reactants": ["O2"], "abbreviations": {"CpH": "cyclopentadiene, C5H6", "Cp": "cyclopentadienyl, C5H5"}, "about": "A calculated cycle of thermal atomic layer deposition (ALD), in growth on one face of the film itself, so it says nothing of nucleation on another material. Its values are calculated, and use a measurement only where they say so. The precursor and the process may never have been tried, and volatility wasn't calculated. * marks an adsorbed species, (g) a gas and (s) a solid. Formulas show which atoms are joined, and no multiple bonds.", "caveat": "In rev-vdW-DF2's tests of this slab with Cl, CO and an adatom, a finer k-mesh than the energies' moved an energy of adsorption by up to 0.03 eV (1.5%), a wider cell (where the site was the same) by 0.010 eV (0.6%), and more held layers by 0.06 eV (3.7%), where the percentages are of those energies' mean size.", "series": ["Thermal ALD on Mo(111) with O2, in which the metal's precursor changes", "Thermal ALD on Mo(111) from MoCp(CO)2(NO), in which the co-reactant changes", "Thermal ALD from MoCp(CO)2(NO) and O2, in which the film or its face changes"], "conditions": "MoCp(CO)2(NO) at 10 Pa for 2 s, then O2 at 100 Pa for 10 s, each followed by 5 s in vacuum.", "method": {"slab": "The slab was cut from the crystal at rev-vdW-DF2's lattice (a = 3.149 Å), and is 9.7 Å thick, with its lowest 50% of atoms held. In rev-vdW-DF2 its surface energy is 8% above that of the lowest face that was tried, (110).", "dft": "Plane-wave PAW DFT in our DFT code. Each adsorbed fragment and each step was calculated alone on a slab about 11 to 14 Å wide. Learned potentials proposed poses and paths, and rev-vdW-DF2 gave the structures and the adsorbates' harmonic vibrations. r²SCAN+rVV10, optB88-vdW and RPBE are single points on those. optB88-vdW is close kin to rev-vdW-DF2, so their agreement shows little. RPBE has no dispersion, and can leave a molecule unbound on those structures, which acts as a false barrier to its landing, so its kinetics means little for bulky precursors.", "network": "The steps were listed by rule: the loss of each ligand, the scissions of small fragments, chosen transfers of H and of ligands, and the ways to volatile products. A step outside that list may be faster. A metal complex or silane that any of our cycles doses is taken only in the pose in which it lands, even where a step makes it on the face. Some have a form that is lower by 0.2 to about 2 eV, so such a step can be far too slow. A larger ligand breaks down only by the one or two routes that a rough search with the learned potential PET-MAD found easiest, and takes H in one order. That choice matters: for one Ru precursor, adding other cycles' carbon fragments cut the growth 7 to 600 times, and the precursor's own deposition thousands of times.", "rates": "Harmonic transition-state theory, on the adsorbates' own modes less a saddle's lowest, with those under 50 cm⁻¹ raised to that, and ideal gases with their full entropy. There's no tunnelling, and equivalent paths count once. Diffusion and a molecule's landing in its adsorbed state are assumed to have no barrier. An atom joins or leaves a solid, with no barrier, as a bare adatom. On a flat face a lone one usually lies well above the solid, so the last ligand may leave more easily at a real step or island. A metal atom can also do so with one of the face's O, as at a kink, and in a further run with one halogen. Either can give etching, which may or may not be real. Where DFT's layers of a compound film's own elements, or of Al or Zn, gather into islands, atoms also pass straight between those and the solids, which can speed etching as well as growth, though a step's values are a lone adatom's. Other atoms first have to leave theirs.", "simulation": "Our own mean-field rate equations, with 15 sites a nm² and nothing fitted to measurements, ran from the clean face for up to 100 cycles. Residues can go on building up for thousands, so even a growth that isn't marked as still changing may later fall, or stop. By-products never return, one with a metal, Si or B but no C or H leaves no faster than its vapour pressure in that functional allows (where it isn't also a reactant, and the calculated solids and 100 Pa of O2 can make it up; RPBE's is often many powers of ten above the others', and can give false etching), and the face keeps its structure. In a cycle, residues stay on top and block the face, and a solid that their chemical potentials favour is only noted. The precursor was also run by itself, on the steps that all its cycles on this face share, and once more with its metal's carbides, nitrides, oxides and phosphides free to grow and one atomic layer of the film within reach. Any carbon of its own can also become graphite, with no barrier, in a third such run, and in no other. In those three its own O, and its N except on a nitride, are crowded as its other fragments are. No other solid has a surface of its own, so the model can miss the growth of an oxide that ends a real window. The cycles ended sooner only where they repeated exactly, or were very slow to integrate. Any others are marked as still changing if their deposit varied by over 5% plus 0.005 atoms a nm² in the last 30, unless they swing. A swing's mean can depend on the time steps. Bare foreign adatoms that are under 1e-20 a site name no solid, unless the face also holds islands of them, or bare carbon chains.", "crowding": "A fragment's binding weakens as in DFT's layers of it, or of one with the same two or more atoms other than H, and steeply beyond the densest, which a small cell can make too sharp for a large ligand. Any other, and NH3, is raised by the layer's spreading pressure times its van der Waals footprint, and if it's volatile by at most its binding. Any attraction in DFT's layers is left out, unless single atoms gather into islands. A gas with a calculated vapour pressure counts as volatile above 1e-4 Pa, a sharp switch that can itself start or stop the growth. Only this cycle's own layers lend their curves, so another cycle on this face may crowd the same fragment differently. A molecule that may lie on top of the layer takes almost no room, so one that evaporates slowly can pile up past a layer. A metal complex's saddle is raised as its reactants are, and any other by the mean of its two sides. There are no hydrogen bonds between unlike species, so NH3 and H2O are hindered too much. In 5678 of our rev-vdW-DF2 calculations of a fragment or a saddle in a layer of another, made after this rule was chosen, the mean rise was 0.52 eV, and 0.80 eV by this rule, whose mean error was 0.50 eV (77% of the rises' mean size). 40% of those layers were of O, CO, Cl or F, and 75% on pure metals. A full layer can jam, since a step's products need their whole size in it, which can give a false lack of growth. Growth can be very sensitive to those sizes: making one residue 7% smaller cut one cycle's a hundredfold, and giving fragments that differ only in H their own sizes, in place of one, moved some onsets by over 200 K, in several functionals alike. The model also assumes that H crowds only H, that bare metal atoms crowd only each other, that a co-reactant's own O, N, halogen, Si, B, Al or Zn species crowd only each other (but for O beside a halide or oxide precursor), and that all the rest crowd each other. In DFT's layers those groups do crowd each other. The assumption stands in for a real layer's defects and for reactions on top of it, so the groups' amounts can add up to more than a real face holds. One further run has a single group. Where a layer was calculated in two cells, and its lone fragment binds more strongly in the wider one than in the narrower, that gain is left out, as is any smaller repulsion. Here an adsorbed metal atom with two or more O and nothing else is crowded as those O are, since by its footprint it would take the place of a layer of O. DFT's few cells of such oxides among O crowd them less than that, so their escape may be underestimated."}, "checks_against_measurements": ["This model missed our pass mark against published processes (70% of each outcome right, and temperatures within 50 K, better than guessing their median and 75% in order). So did an earlier version, whose cases guided its changes. It ran at its own doses, on flat faces, and is fitted to no case, but wasn't built blind to any. Growth counted, self-limited or not, at any temperature that the paper tried, unless one foreign solid stayed favoured. The figures are rev-vdW-DF2's. Its new cases are too few for a pass. Of 6 processes that grew the metal, it grew it in 3, but all of those are just old cases with one more dose. In 6 that grew an oxide or a nitride, it grew no metal, but nothing else either. For 7 precursors, its temperatures of decomposition were a mean 219 K from the published ones (42% of the absolute temperature; +162 K with its sign), or 120 K (23%; +40 K) if their carbon can become graphite, against 85 K for guessing their median. Many of the published ones are only upper bounds, and one is disputed. On the old cases, which are no test of the changes, it grew the metal in 19 of the 24 that did (RPBE in 4, and rev-vdW-DF2 in 2 if every adsorbate crowds every other), and wrongly in 3 of the 11 that didn't. It was off by 78 K (16%; +58 K) in 18 lowest reported temperatures of growth, against 47 K for guessing, and by 267 K (50%; +255 K) in 8 of decomposition, or 126 K (24%; +37 K) with graphite, against 86 K. Temperatures outside 50 to 650 °C count as those ends, and without graphite 9 of the 15 precursors didn't decompose below 650 °C. Most of the processes that grew the metal burn the ligands of Ru, Rh or Ir, and none confirms the model's growth from a chloride, or of a silicide or an aluminide.", "The model also missed our pass mark on published processes for Co, Cu, Ni, Pt, W and four nitrides, with no silicide or aluminide among them. They were listed beforehand, but the model was then changed after runs on closely related cycles, and a few weren't calculated. In rev-vdW-DF2 it grew the metal in 13 of 15 that did (7 if every adsorbate crowds every other, and 4 in RPBE), though two of those were only a Cu precursor's own decomposition. The count stayed at 13 until more of nitrogen's steps were added, which made it 14, but that came after these results had been seen, so the gain is no test. It grew the metal in just 2 of 12 more that had been set aside as poorer tests. It grew a conducting nitride in 2 of 10 that did, and only from 450 °C. Of 28 that gave an oxide, another nitride or nothing, it wrongly grew the conductor in 11 (4 with that crowding), and nothing in 14. With O₂ or O₃ as the only co-reactant, all 12 processes of Co, Cu, Ni and W really gave oxides, but it gave the metal in 7. It was off by a mean 122 K (23% of the absolute temperature; +89 K with its sign) in 11 lowest reported temperatures of growth, most of all on the nitrides, against 79 K for guessing their median. In 11 temperatures of decomposition, many only bounds and none on Cu or Ni, it was off by 264 K (51%; +264 K), or 135 K (26%; +84 K) with graphite, against 66 K. Those figures count as 650 °C the 2 that didn't grow below that, and the 7 that didn't decompose (1 with graphite).", "Against the tabulated enthalpies of 26 whole reactions of 12 precursors (halides, carbonyls and RuO₄), for each molecule of precursor, the mean absolute error was 1.57 eV (47% of the mean size) in rev-vdW-DF2, 1.59 (47%) in r²SCAN+rVV10, 1.94 (57%) in optB88-vdW and 1.76 (52%) in RPBE. Every one was too far uphill in every method, so the methods' spread doesn't show this error. VASP repeated three of them in all but RPBE, and was a further 0.05 to 0.36 eV uphill (2% to 13% of the error). In rev-vdW-DF2, 93 differences between them of over 0.3 eV (5.1 on average) were 15% off, and 95% had the right sign. So rev-vdW-DF2 missed our pass mark (0.5 eV and 15%). For 3 that burn two precursors' ligands, the mean absolute error was 5.53 eV (8.9% of the mean size) in rev-vdW-DF2, 4.46 (7.1%) in r²SCAN+rVV10, 5.67 (9.1%) in optB88-vdW and 4.88 (7.8%) in RPBE. So rev-vdW-DF2 missed our pass mark (the same).", "Against 15 barriers of small molecules on Ru, Rh, Ir and NiAl, derived from measurements (three are those of functionals that match molecular beams, one of them RPBE), the mean absolute error was 0.41 eV (46% of the mean size) in rev-vdW-DF2, 0.50 (55%) in r²SCAN+rVV10, 0.35 (39%) in optB88-vdW and 0.16 (18%) in RPBE. On average rev-vdW-DF2 put the 7 from the gas 0.56 eV (77%) too low, the 5 splittings on the surface 0.29 eV (31%) too low and the 3 recombinations 0.28 eV (22%) too high. In rev-vdW-DF2, 29 differences between them of over 0.2 eV (0.87 on average) were 58% off, and 86% had the right sign. So rev-vdW-DF2 missed our pass mark (0.2 eV and 25%, with differences under 50% off and 85% right in sign). RPBE met it. Trends between faces are barely tested. No measured case had a halogen, a precursor or a large ligand, or was on Mo or a silicide.", "Against 9 binding energies of H, O and small molecules on Ru, Rh and Ir, derived from measurements, the mean absolute error was 0.33 eV (29% of the mean size) in rev-vdW-DF2, 0.49 (43%) in r²SCAN+rVV10, 0.33 (29%) in optB88-vdW and 0.29 (25%) in RPBE. In rev-vdW-DF2, all of them were too strong. RPBE's error is mostly that of NH₃ and two alkanes, which it binds too weakly or not at all. In rev-vdW-DF2, 7 differences between them of over 0.2 eV (0.61 on average) were 25% off, and 100% had the right sign. So rev-vdW-DF2 missed our pass mark (0.2 eV and 25%, with differences under 50% off and 85% right in sign). Trends between faces are barely tested. No measured case had a halogen, a precursor or a large ligand, or was on Mo or a compound."], "this_network": {"fragments": 91, "steps": {"with a saddle": 153, "with no saddle on their lowest proposed path": 1, "with an estimated top": 7, "dropped, since a fragment of theirs falls apart by itself": 1}, "layers": 18}, "how_steps_are_given": "Each functional's list is the reaction energy and the barrier (electronic, in eV), and log10 of the rate constant per second at 200, 300 and 400 °C. All are for the bare face, and count from reactants that lie apart, so crowding changes them. A rate is the constant times each reactant's coverage, and a landing's is for one site at its dose's pressure. The bonds and the prefactor are rev-vdW-DF2's, and the prefactor goes with the electronic barrier at 300 °C. The lists of fastest steps rank only scissions, chosen transfers and desorption, and not additions or most other reverse steps, which may be faster.", "cycle": {"simulation": "rev-vdW-DF2's at 375 °C", "outcome": "self-limited growth", "its last cycle's balance for each Mo atom, to two figures, without traces but with side reactions, which an endless supply of gas can make huge": "MoCp(CO)2(NO)(g) + 3.3 O2(g) → Mo(s) + 2.9 CO2(g) + 0.22 HCN(g) + 3.9 CO(g) + 2.4 H2(g) + 0.39 N2(g)", "route": "One closed route along that cycle's net flows, for one unit of Mo. Others run beside it, so its net reaction needn't be the balance.", "net": {"reaction": "MoCp(CO)2(NO)(g) + 4 O2(g) → Mo(s) + 4 CO2(g) + 3 CO(g) + 5/2 H2(g) + 1/2 N2(g)", "electronic energy, and free energy at 200, 300 and 400 °C with each gas at 1 bar, in eV": {"rev-vdW-DF2": [-14.15, -17.78, -18.42, -19.08], "r²SCAN+rVV10": [-13.81, -17.44, -18.08, -18.73], "optB88-vdW": [-14.34, -17.97, -18.62, -19.27], "RPBE": [-14.34, -17.97, -18.62, -19.27]}, "agreement": "The functionals agree on the sign at 300 °C, where they differ by up to 0.54 eV, or 3% of its mean size.", "by_other_methods": {"about": "Enthalpy at 298 K, partly from measurement. The gases and the solid's free atoms are in each method, in Gaussians, with rev-vdW-DF2's vibrations. The atoms condense by their elements' measured enthalpies of sublimation (CRC Handbook, 2000), and a compound forms from its elements in rev-vdW-DF2. It has no spin–orbit coupling, whose lowering of a heavy atom would put deposition further downhill. No rate or simulation uses it. Against the tabulated enthalpies of 12 reductions of gaseous halides and oxides by H₂, the mean absolute error was 0.46 eV (20% of the mean size) in ωB97M-V, 0.55 (23%) in ωB97M(2) and 0.35 (15%) in CCSD(T). So ωB97M-V missed our pass mark (0.5 eV and 15%). On the 26 reactions by which the slabs' methods were checked, the mean absolute error was 0.72 eV (21% of the mean size) in ωB97M-V, 0.85 (25%) in ωB97M(2) and 0.32 (9.4%) in CCSD(T). On the 3 that burn ligands, the mean absolute error was 1.68 eV (2.7% of the mean size) in ωB97M-V, 1.68 (2.7%) in ωB97M(2) and 0.32 (2.1%) in CCSD(T) (on the 1 that gave a value). No scored case had Rh or Ir.", "enthalpy_at_25_°C_eV": {"CCSD(T)": -17.46, "ωB97M-V": -17.76, "ωB97M(2)": -16.84}}}, "doses": [{"dose": "MoCp(CO)2(NO)", "sum": "MoCp(CO)2(NO)(g) → Mo(s) + 3 CO(g) + 5/2 H2(g) + 1/2 N2(g) + 2 C2*", "steps": [{"step": "MoCp(CO)2(NO)(g) → MoCp(CO)2(NO)*", "rev-vdW-DF2": [-5.49, 0.0, 3.7, 3.7, 3.6], "r²SCAN+rVV10": [-6.23, 0.0, 3.7, 3.7, 3.6], "optB88-vdW": [-5.32, 0.0, 3.7, 3.7, 3.6], "RPBE": [-2.65, 0.0, 3.7, 3.7, 3.6]}, {"step": "MoCp(CO)2(NO)* → MoCp(CO)(NO)* + CO*", "rev-vdW-DF2": [-0.3, 0.13, 11.9, 12.2, 12.3], "r²SCAN+rVV10": [-0.21, 0.14, 11.8, 12.0, 12.2], "optB88-vdW": [-0.26, 0.12, 12.0, 12.3, 12.4], "RPBE": [-0.59, 0.08, 12.5, 12.6, 12.7], "bonds_at_the_saddle": "Mo–C 2.63 Å", "log10_prefactor": 13.3}, {"step": "MoCp(CO)(NO)* → MoCp(NO)* + CO*", "note": "In DFT further bonds parted beyond its top.", "rev-vdW-DF2": [0.17, 0.17, 12.2, 12.2, 12.3], "r²SCAN+rVV10": [0.11, 0.11, 12.9, 12.8, 12.7], "optB88-vdW": [0.23, 0.26, 10.8, 11.1, 11.3], "RPBE": [0.29, 0.55, 7.7, 8.5, 9.1], "bonds_at_the_saddle": "Mo–C 2.60 Å", "log10_prefactor": 13.7}, {"step": "MoCp(NO)* → Mo(Cp)* + NO*", "note": "Its top isn't a converged saddle, but is held where a learned potential's was.", "rev-vdW-DF2": [-0.72, 0.23, 10.3, 10.6, 10.8], "r²SCAN+rVV10": [-0.69, 0.35, 9.0, 9.6, 9.9], "optB88-vdW": [-0.7, 0.33, 9.3, 9.8, 10.1], "RPBE": [-0.93, 0.37, 8.9, 9.4, 9.8], "log10_prefactor": 12.6}, {"step": "Mo(Cp)* → Mo(cyclo[CCHCHCHCH])* + H*", "rev-vdW-DF2": [0.25, 1.21, 1.3, 3.3, 4.7], "r²SCAN+rVV10": [0.19, 1.29, 0.4, 2.6, 4.1], "optB88-vdW": [0.32, 1.26, 0.8, 2.8, 4.3], "RPBE": [0.67, 1.32, 0.1, 2.3, 3.9], "bonds_at_the_saddle": "C–H 1.67 Å", "log10_prefactor": 14.0}, {"step": "Mo(cyclo[CCHCHCHCH])* → Mo* + cyclo[CCHCHCHCH]*", "rev-vdW-DF2": [0.21, 0.76, 4.9, 6.3, 7.2], "r²SCAN+rVV10": [0.27, 0.83, 4.1, 5.6, 6.7], "optB88-vdW": [0.18, 0.75, 5.0, 6.3, 7.3], "RPBE": [0.13, 0.78, 4.6, 6.0, 7.0], "bonds_at_the_saddle": "Mo–C 2.76 Å", "log10_prefactor": 12.9}, {"step": "cyclo[CCHCHCHCH]* → cyclo[CCCHCHCH]* + H*", "rev-vdW-DF2": [-0.74, 0.36, 10.8, 11.1, 11.4], "r²SCAN+rVV10": [-0.84, 0.35, 10.9, 11.2, 11.5], "optB88-vdW": [-0.61, 0.53, 8.9, 9.6, 10.1], "RPBE": [-0.52, 0.62, 8.0, 8.9, 9.5], "bonds_at_the_saddle": "C–H 1.45 Å", "log10_prefactor": 14.3}, {"step": "cyclo[CCCHCHCH]* → CHCHCHCC*", "rev-vdW-DF2": [-0.28, 0.9, 4.4, 6.0, 7.1], "r²SCAN+rVV10": [-0.32, 0.9, 4.4, 6.0, 7.1], "optB88-vdW": [-0.26, 0.94, 3.9, 5.6, 6.8], "RPBE": [-0.19, 0.99, 3.4, 5.2, 6.4], "bonds_at_the_saddle": "C–C 1.89 Å", "log10_prefactor": 13.9}, {"step": "CHCHCHCC* → CCHCHCC* + H*", "rev-vdW-DF2": [-0.03, 0.69, 7.7, 8.7, 9.4], "r²SCAN+rVV10": [-0.03, 0.73, 7.2, 8.3, 9.1], "optB88-vdW": [0.03, 0.77, 6.8, 8.0, 8.8], "RPBE": [0.04, 0.73, 7.3, 8.3, 9.1], "bonds_at_the_saddle": "C–H 1.63 Å", "log10_prefactor": 14.8}, {"step": "CCHCHCC* → CHCC* + CHC*", "rev-vdW-DF2": [-0.33, 1.19, 2.0, 4.1, 5.5], "r²SCAN+rVV10": [-0.54, 1.13, 2.6, 4.6, 6.0], "optB88-vdW": [-0.25, 1.29, 0.9, 3.1, 4.7], "RPBE": [-0.26, 1.32, 0.6, 2.9, 4.5], "bonds_at_the_saddle": "C–C 1.85 Å", "log10_prefactor": 14.5}, {"step": "CHC* → C2* + H*", "rev-vdW-DF2": [-0.3, 0.45, 9.4, 10.1, 10.6], "r²SCAN+rVV10": [-0.37, 0.44, 9.4, 10.1, 10.6], "optB88-vdW": [-0.32, 0.48, 9.1, 9.8, 10.3], "RPBE": [-0.32, 0.45, 9.3, 10.0, 10.5], "bonds_at_the_saddle": "C–H 1.50 Å", "log10_prefactor": 14.0}, {"step": "NO* → N* + O*", "rev-vdW-DF2": [-2.73, 0.11, 12.0, 12.2, 12.3], "r²SCAN+rVV10": [-2.89, 0.16, 11.5, 11.7, 11.9], "optB88-vdW": [-2.76, 0.09, 12.2, 12.4, 12.5], "RPBE": [-2.48, 0.09, 12.1, 12.3, 12.4], "bonds_at_the_saddle": "N–O 1.64 Å", "log10_prefactor": 13.1}, {"step": "CHCC* + O* → CCCHO*", "rev-vdW-DF2": [0.88, 1.36, -2.0, 0.5, 2.3], "r²SCAN+rVV10": [0.93, 1.48, -3.3, -0.6, 1.3], "optB88-vdW": [0.91, 1.34, -1.9, 0.6, 2.4], "RPBE": [0.79, 1.26, -1.0, 1.4, 3.0], "bonds_at_the_saddle": "C–O 1.96 Å", "log10_prefactor": 12.4}, {"step": "CCCHO* → HCO* + C2*", "rev-vdW-DF2": [0.1, 0.36, 9.6, 10.2, 10.6], "r²SCAN+rVV10": [0.09, 0.35, 9.6, 10.3, 10.7], "optB88-vdW": [0.09, 0.36, 9.6, 10.2, 10.6], "RPBE": [-0.03, 0.34, 9.8, 10.4, 10.8], "bonds_at_the_saddle": "C–C 2.02 Å", "log10_prefactor": 13.4}, {"step": "HCO* → CO* + H*", "rev-vdW-DF2": [-0.59, 0.1, 12.9, 12.9, 13.0], "r²SCAN+rVV10": [-0.62, 0.1, 12.9, 12.9, 13.0], "optB88-vdW": [-0.56, 0.15, 12.4, 12.5, 12.6], "RPBE": [-0.56, 0.12, 12.7, 12.8, 12.8], "bonds_at_the_saddle": "C–H 1.41 Å", "log10_prefactor": 13.8}, {"step": "CO* → CO(g)", "times": "3", "rev-vdW-DF2": [2.03, 2.03, -5.0, -1.3, 1.3], "r²SCAN+rVV10": [2.18, 2.18, -6.6, -2.6, 0.1], "optB88-vdW": [1.92, 1.92, -3.8, -0.3, 2.1], "RPBE": [1.42, 1.42, 1.5, 4.0, 5.8], "log10_prefactor": 16.6}, {"step": "2 H* → H2*", "times": "5/2", "rev-vdW-DF2": [0.9, 1.0, 2.9, 4.7, 6.0], "r²SCAN+rVV10": [1.05, 1.12, 1.6, 3.7, 5.1], "optB88-vdW": [0.91, 1.03, 2.6, 4.5, 5.8], "RPBE": [0.9, 1.0, 2.9, 4.7, 6.0], "bonds_at_the_saddle": "H–H 1.21 Å", "log10_prefactor": 13.5}, {"step": "H2* → H2(g)", "times": "5/2", "rev-vdW-DF2": [0.22, 0.22, 12.4, 12.7, 12.9], "r²SCAN+rVV10": [0.3, 0.3, 11.6, 12.0, 12.3], "optB88-vdW": [0.19, 0.19, 12.8, 13.0, 13.1], "RPBE": [0.03, 0.03, 13.0, 13.1, 13.1], "log10_prefactor": 14.7}, {"step": "2 N* → N2*", "times": "1/2", "rev-vdW-DF2": [1.75, 1.91, -6.9, -3.4, -0.9], "r²SCAN+rVV10": [1.78, 1.98, -7.8, -4.1, -1.5], "optB88-vdW": [1.78, 1.94, -7.2, -3.7, -1.1], "RPBE": [1.71, 1.89, -6.8, -3.3, -0.8], "bonds_at_the_saddle": "N–N 1.68 Å", "log10_prefactor": 13.3}, {"step": "N2* → N2(g)", "times": "1/2", "rev-vdW-DF2": [1.41, 1.41, 1.6, 4.1, 5.9], "r²SCAN+rVV10": [1.54, 1.54, 0.1, 2.9, 4.9], "optB88-vdW": [1.26, 1.26, 3.2, 5.4, 7.0], "RPBE": [0.43, 0.43, 12.0, 12.7, 13.1], "log10_prefactor": 16.5}, {"step": "Mo* → Mo(s)", "reaction_energy_eV": {"rev-vdW-DF2": -0.21, "r²SCAN+rVV10": -0.24, "optB88-vdW": -0.19, "RPBE": -0.17}}]}, {"dose": "O2", "sum": "4 O2(g) + 2 C2* → 4 CO2(g)", "steps": [{"step": "O2(g) → 2 O*", "times": "4", "note": "No minimum was found for O2*, whose pieces stand for it.", "rev-vdW-DF2": [-7.51, 0.0, 5.2, 5.1, 5.1], "r²SCAN+rVV10": [-7.72, 0.0, 5.2, 5.1, 5.1], "optB88-vdW": [-7.55, 0.0, 5.2, 5.1, 5.1], "RPBE": [-6.36, 0.0, 5.2, 5.1, 5.1]}, {"step": "C2* + O* → CCO*", "times": "2", "rev-vdW-DF2": [1.1, 1.76, -5.7, -2.5, -0.2], "r²SCAN+rVV10": [1.18, 1.82, -6.4, -3.0, -0.7], "optB88-vdW": [1.12, 1.76, -5.7, -2.5, -0.2], "RPBE": [0.87, 1.62, -4.3, -1.2, 0.9], "bonds_at_the_saddle": "C–O 1.70 Å", "log10_prefactor": 13.0}, {"step": "CCO* → CO* + C*", "times": "2", "rev-vdW-DF2": [0.58, 0.72, 5.8, 7.1, 8.0], "r²SCAN+rVV10": [0.63, 0.75, 5.5, 6.9, 7.8], "optB88-vdW": [0.54, 0.69, 6.2, 7.4, 8.3], "RPBE": [0.52, 0.65, 6.6, 7.7, 8.6], "bonds_at_the_saddle": "C–C 2.15 Å", "log10_prefactor": 13.5}, {"step": "C* + O* → CO*", "times": "2", "rev-vdW-DF2": [0.9, 1.55, -2.9, -0.1, 1.9], "r²SCAN+rVV10": [0.99, 1.65, -4.0, -1.0, 1.2], "optB88-vdW": [0.9, 1.55, -3.0, -0.1, 1.9], "RPBE": [0.62, 1.44, -1.8, 0.8, 2.7], "bonds_at_the_saddle": "C–O 1.76 Å", "log10_prefactor": 13.5}, {"step": "CO* + O* → CO2*", "times": "4", "rev-vdW-DF2": [0.59, 1.16, 0.4, 2.6, 4.1], "r²SCAN+rVV10": [0.58, 1.12, 0.9, 2.9, 4.4], "optB88-vdW": [0.52, 1.18, 0.2, 2.4, 4.0], "RPBE": [0.25, 1.17, 0.3, 2.5, 4.0], "bonds_at_the_saddle": "O–C 1.57 Å", "log10_prefactor": 12.8}, {"step": "CO2* → CO2(g)", "times": "4", "rev-vdW-DF2": [2.0, 2.0, -4.9, -1.3, 1.3], "r²SCAN+rVV10": [2.23, 2.23, -7.4, -3.3, -0.4], "optB88-vdW": [2.03, 2.03, -5.2, -1.5, 1.1], "RPBE": [1.29, 1.29, 2.6, 5.0, 6.6], "log10_prefactor": 16.4}]}]}, "competing_reactions": {"fastest_steps_of_each_reactant_and_ligand": {"MoCp(CO)2(NO)*": [{"step": "MoCp(CO)2(NO)* → MoCp(CO)2* + NO*", "rev-vdW-DF2": [-0.22, 0.07, 12.1, 12.3, 12.3], "r²SCAN+rVV10": [-0.18, 0.16, 11.2, 11.5, 11.7], "optB88-vdW": [-0.05, 0.06, 12.3, 12.4, 12.4], "RPBE": [-0.01, 0.0, 13.0, 13.0, 13.0], "bonds_at_the_saddle": "Mo–N 2.66 Å", "log10_prefactor": 12.9}, {"step": "MoCp(CO)2(NO)* → MoCp(CO)(NO)* + CO*", "values": "as above"}, {"step": "MoCp(CO)2(NO)* → Mo(CO)2(NO)* + (Cp)*", "rev-vdW-DF2": [-0.18, 0.75, 6.4, 7.7, 8.6], "r²SCAN+rVV10": [-0.22, 0.84, 5.5, 6.9, 8.0], "optB88-vdW": [-0.19, 0.71, 6.8, 8.0, 8.9], "RPBE": [-0.38, 0.65, 7.5, 8.6, 9.4], "bonds_at_the_saddle": "Mo–C 3.21 Å", "log10_prefactor": 14.3}, {"step": "MoCp(CO)2(NO)* → MoCp(CO)2(NO)(g)", "rev-vdW-DF2": [5.49, 5.49, -38.6, -28.3, -21.1], "r²SCAN+rVV10": [6.23, 6.23, -46.5, -34.8, -26.7], "optB88-vdW": [5.32, 5.32, -36.8, -26.8, -19.8], "RPBE": [2.65, 2.65, -8.4, -3.4, 0.1], "log10_prefactor": 19.9}], "(Cp)*": [{"step": "(Cp)* → cyclo[CCHCHCHCH]* + H*", "rev-vdW-DF2": [-0.03, 0.94, 4.0, 5.5, 6.6], "r²SCAN+rVV10": [-0.14, 0.99, 3.5, 5.1, 6.2], "optB88-vdW": [0.03, 1.03, 3.1, 4.8, 5.9], "RPBE": [0.1, 1.05, 2.9, 4.6, 5.8], "bonds_at_the_saddle": "C–H 1.58 Å", "log10_prefactor": 13.8}, {"step": "(Cp)* + O* → cyclo[CCHCHCHCH]* + OH*", "rev-vdW-DF2": [0.58, 1.31, 0.0, 2.2, 3.8], "r²SCAN+rVV10": [0.5, 1.4, -0.9, 1.4, 3.1], "optB88-vdW": [0.63, 1.34, -0.4, 1.9, 3.5], "RPBE": [0.5, 1.12, 2.0, 3.9, 5.2], "bonds_at_the_saddle": "C–H 1.41 Å, H–O 1.23 Å", "log10_prefactor": 13.7}], "CO*": [{"step": "CO* → C* + O*", "rev-vdW-DF2": [-0.9, 0.64, 6.4, 7.5, 8.3], "r²SCAN+rVV10": [-0.99, 0.66, 6.3, 7.4, 8.2], "optB88-vdW": [-0.9, 0.64, 6.4, 7.5, 8.3], "RPBE": [-0.62, 0.81, 4.6, 6.0, 7.0], "bonds_at_the_saddle": "C–O 1.76 Å", "log10_prefactor": 13.2}, {"step": "CO* → CO(g)", "values": "as above"}], "NO*": [{"step": "NO* → N* + O*", "values": "as above"}, {"step": "NO* → NO(g)", "rev-vdW-DF2": [3.55, 3.55, -20.4, -13.9, -9.4], "r²SCAN+rVV10": [3.61, 3.61, -21.1, -14.5, -9.9], "optB88-vdW": [3.48, 3.48, -19.7, -13.3, -8.9], "RPBE": [2.7, 2.7, -11.4, -6.4, -3.0], "log10_prefactor": 17.3}]}, "the_precursor_alone": {"about": "One dose and purge of the precursor on the clean face at 400 °C, in rev-vdW-DF2's simulation.", "gases_given_off_less_taken_up_per_nm2": {"CO(g)": 5.7, "H2(g)": 5.6, "MoCp(CO)2(NO)(g)": -2.4, "N2(g)": 0.95, "HCN(g)": 0.46, "CpH(g)": 0.023}, "left_on_each_nm2": {"C2*": 5.2, "O*": 1.4, "Mo*": 0.97}, "one_of_its_routes": "MoCp(CO)2(NO)(g) → Mo(s) + 3 CO(g) + 5/2 H2(g) + 1/2 N2(g) + 2 C2*", "steps": [{"step": "MoCp(CO)2(NO)(g) → MoCp(CO)2(NO)*", "values": "as above"}, {"step": "MoCp(CO)2(NO)* → MoCp(CO)(NO)* + CO*", "values": "as above"}, {"step": "MoCp(CO)(NO)* → MoCp(NO)* + CO*", "values": "as above"}, {"step": "MoCp(NO)* → Mo(Cp)* + NO*", "values": "as above"}, {"step": "Mo(Cp)* → Mo(cyclo[CCHCHCHCH])* + H*", "values": "as above"}, {"step": "Mo(cyclo[CCHCHCHCH])* → Mo* + cyclo[CCHCHCHCH]*", "values": "as above"}, {"step": "cyclo[CCHCHCHCH]* → cyclo[CCCHCHCH]* + H*", "values": "as above"}, {"step": "cyclo[CCCHCHCH]* → CHCHCHCC*", "values": "as above"}, {"step": "CHCHCHCC* → CCHCHCC* + H*", "values": "as above"}, {"step": "CCHCHCC* → CHCC* + CHC*", "values": "as above"}, {"step": "CHCC* → CCC* + H*", "rev-vdW-DF2": [0.58, 1.24, 0.6, 2.7, 4.2], "r²SCAN+rVV10": [0.55, 1.25, 0.6, 2.7, 4.2], "optB88-vdW": [0.56, 1.3, -0.1, 2.2, 3.7], "RPBE": [0.61, 1.38, -0.8, 1.5, 3.2], "bonds_at_the_saddle": "C–H 1.56 Å", "log10_prefactor": 13.6}, {"step": "CCC* → C2* + C*", "rev-vdW-DF2": [-1.1, 0.71, 5.5, 6.8, 7.7], "r²SCAN+rVV10": [-1.14, 0.76, 5.0, 6.4, 7.4], "optB88-vdW": [-1.02, 0.68, 5.9, 7.1, 8.0], "RPBE": [-1.04, 0.64, 6.3, 7.4, 8.2], "bonds_at_the_saddle": "C–C 1.97 Å", "log10_prefactor": 13.1}, {"step": "CHC* → C2* + H*", "values": "as above"}, {"step": "NO* → N* + O*", "values": "as above"}, {"step": "C* + O* → CO*", "values": "as above"}, {"step": "CO* → CO(g)", "times": "3", "values": "as above"}, {"step": "2 H* → H2*", "times": "5/2", "values": "as above"}, {"step": "H2* → H2(g)", "times": "5/2", "values": "as above"}, {"step": "2 N* → N2*", "times": "1/2", "values": "as above"}, {"step": "N2* → N2(g)", "times": "1/2", "values": "as above"}, {"step": "Mo* → Mo(s)", "values": "as above"}]}, "by_thermodynamics": {"about": "Each reactant's most favourable overall reaction by itself or with the film, whatever its rate, among the calculated solids and this network's gases, by rev-vdW-DF2's free energy at 300 °C.", "MoCp(CO)2(NO)": {"reaction": "33/2 Mo(s) + MoCp(CO)2(NO)(g) → 7 Mo2C(s) + Mo2N(s) + 3/2 MoO2(s) + 5/2 H2(g)", "electronic energy, and free energy at 200, 300 and 400 °C with each gas at 1 bar, in eV": {"rev-vdW-DF2": [-10.91, -11.78, -11.79, -11.84], "r²SCAN+rVV10": [-10.81, -11.68, -11.7, -11.74], "optB88-vdW": [-10.86, -11.73, -11.75, -11.79], "RPBE": [-6.62, -7.49, -7.5, -7.54]}, "agreement": "The functionals agree on the sign at 300 °C, where they differ by up to 4.29 eV, or 40% of its mean size."}, "O2": {"reaction": "Mo(s) + O2(g) → MoO2(s)", "electronic energy, and free energy at 200, 300 and 400 °C with each gas at 1 bar, in eV": {"rev-vdW-DF2": [-6.27, -5.32, -5.13, -4.94], "r²SCAN+rVV10": [-6.48, -5.53, -5.34, -5.15], "optB88-vdW": [-6.56, -5.61, -5.42, -5.23], "RPBE": [-5.19, -4.23, -4.04, -3.86]}, "agreement": "The functionals agree on the sign at 300 °C, where they differ by up to 1.38 eV, or 28% of its mean size."}}, "decomposition_in_the_gas": {"method": "Single points in Gaussian bases in our DFT code, on PBE0-D3(BJ) structures, for the single steps that a search with the learned potential OrbMol-v2 found likeliest. Saddles have transition-state theory's rates, and bonds that break without one a ceiling, from rejoining at every collision. The rates are for 10 Pa of the vapour in 100 Pa of N2, and are forward ones alone, so less is lost where the products rejoin. Surfaces, chains and routes of several steps aren't counted, and can be far faster. Against 5 measured rates of silanes' and aluminium alkyls' eliminations at high pressure, the rates were off by a mean factor of 18.1 in ωB97M-V, 19.8 in PBE0-D3(BJ) and 86.0 in r²SCAN-D4. As free-energy barriers, in ωB97M-V, 8 differences between them of over 0.2 eV (0.68 on average) were 29% off, and 100% had the right sign. So ωB97M-V missed our pass mark (tenfold, with differences under 50% off and 85% right in sign). No transition metal's rate was checked, nor the slowing at low pressure. These rates aren't in the simulation.", "MoCp(CO)2(NO)": {"fastest_at_400_°C": "MoCp(CO)2(NO) → MoCp(CO)(NO) + CO", "log10 of a ceiling on the calculated channels' forward rate per second at 200, 300 and 400 °C": {"ωB97M-V": [-3.8, 0.0, 2.7], "PBE0-D3(BJ)": [-7.1, -2.7, 0.4], "r²SCAN-D4": [-8.1, -3.5, -0.3], "ωB97M(2)": [-5.1, -1.0, 1.8], "CCSD(T)": [-4.5, -0.5, 2.2]}}, "O2": {"fastest_at_400_°C": "O2 → 2 O", "log10 of a ceiling on the calculated channels' forward rate per second at 200, 300 and 400 °C": {"ωB97M-V": [-48.3, -38.7, -32.0], "PBE0-D3(BJ)": [-49.1, -39.4, -32.5], "r²SCAN-D4": [-51.4, -41.2, -34.1], "ωB97M(2)": [-47.9, -38.4, -31.7], "CCSD(T)": [-45.8, -36.6, -30.2]}}}}, "simulated_growth": {"about": "Simulated every 25 °C. Growth is the metal's atoms a nm² in the last cycle, and counts from 0.15. It's unlimited, as in chemical vapour deposition, if it's over 30 or if a dose of the precursor by itself still deposits over a quarter as much after 200 to 1,900 s of it, on the shared steps, which lack any traps or routes that this cycle's add. That deposit may then still be changing, by tenfold or more. What one reactant deposits otherwise is named at about that share, and etching is a net loss of the metal. Such rates assume an endless supply of gas. Self-limited growth needn't be saturated, since the cycle may clear the residues that stop a reactant by itself. A window is where growth is self-limited, the metal's share of the deposit is within 9 at.% of the film's, the precursor doesn't go on depositing with its residues, and no foreign solid is named. One is named only if it's favoured at the end of every dose (in unlimited growth, of the precursor's), among the elements and the incomplete set of compounds, nearly all binary, that were calculated. The face also has to hold over one atom a nm² of each of its foreign elements, even if only in whole ligands, so a solid may be favoured within a window too. Of several, the one that gains most for each of its atoms is named, though another may be more stable. All four functionals put every checked deposition from a halide, a carbonyl or RuO4 too far uphill, by about half of its enthalpy's mean size, so a lack of growth, or etching, may be false even where they agree.", "doubt": "With O2 or O3 alone, all 12 checked published processes of Co, Cu, Ni and W gave oxides, which can't grow in these cycles, so the growth of metallic Mo is probably false. As the precursor lands, a ligand already lets go of much of its hold on the metal, so its binding includes that, and its first barriers aren't those of the whole molecule. Whether a search finds such a form is partly chance, and can make similar precursors' binding differ by over 2 eV. The precursor's carbon has no sink in the model's main runs, so any that stays shuts the face, and limits the growth by assumption. A lack of deposition by the precursor alone, or a window's upper end, is therefore no sign that it's stable. In the other limit, if its carbon can also become graphite with no barrier, which may be too easy, the precursor alone first goes on depositing at 300 °C in rev-vdW-DF2. Only bare C atoms and chains become graphite, so any other fragments can jam the face, and delay that by over 100 K. MoO3 leaves as fast as its vapour pressure in the model allows at 625 to 650 °C in rev-vdW-DF2; 350 to 375 °C in RPBE. That rate is an upper bound, and the pressure can be several powers of ten off, so any etching, onset or end of growth there is unsure. Up to 400 °C the film is etched as MoO3 in only some functionals (375 °C in RPBE), so that may be their error. At 375 °C that gas's vapour pressure is about 1e-15 Pa in rev-vdW-DF2, 1e-18 Pa in r²SCAN+rVV10, 1e-16 Pa in optB88-vdW and 1e-4 Pa in RPBE. Near or below the simulated amounts of O*, DFT's layers rebuild the face or react, so their saturation is unsure, and a real face may go on reacting. Whether rev-vdW-DF2 has a window rests on which adsorbates are assumed to crowd each other.", "rev-vdW-DF2": {"outcomes": {"50 to 275 °C": "no growth of Mo, with solid MoO2 favoured", "300 °C": "self-limited growth, with solid MoO2 favoured", "325 to 650 °C": "self-limited growth"}, "°C": [100, 150, 200, 250, 300, 350, 400], "Mo in a cycle": [0, 0, 0, 0, 4.8, 5.4, 5.6], "Mo from the precursor alone, with no sink for its carbon": [0, 0, 0.0085, 0.009, 0, 0, 0], "Mo from the precursor alone, if its residues can form solids, and its carbon graphite, with no barrier": [0, 0, 0.024, 0, 0.17, 1.3, 2.0], "C left in broken ligands by its first dose": [1.1, 5.2, 7.1, 7.9, 8.4, 10, 10], "at_275_°C_where_the_cycles_give_no_growth": {"left_on_each_nm2": {"O*": 11, "MoO3*": 3.7, "MoO(Cp)*": 2.6, "MoO2*": 0.96}, "most_limiting_step": "The face is still slowly filling with C and O, of which the doses remove less than they bring."}}, "r²SCAN+rVV10": {"outcomes": {"50 to 275 °C": "no growth of Mo, with solid MoO2 favoured", "300 to 350 °C": "self-limited growth, with solid MoO2 favoured", "375 to 650 °C": "self-limited growth"}, "°C": [100, 150, 200, 250, 300, 350, 400], "Mo in a cycle": [0, 0, 0, 0, 3.8, 5.3, 5.7], "Mo from the precursor alone, with no sink for its carbon": [0.013, 0, 0, 0, 0, 0, 0], "Mo from the precursor alone, if its residues can form solids, and its carbon graphite, with no barrier": [0.013, 0, 0.025, 0.01, 0.014, 7.9, 46], "C left in broken ligands by its first dose": [0.3, 3.6, 5.0, 8.2, 7.8, 8.5, 9.7], "at_275_°C_where_the_cycles_give_no_growth": {"left_on_each_nm2": {"O*": 17, "MoO(Cp)*": 2.6, "MoO3*": 1.5, "MoO2*": 0.97}, "most_limiting_step": "The face is still slowly filling with C and O, of which the doses remove less than they bring."}}, "optB88-vdW": {"outcomes": {"50 to 275 °C": "no growth of Mo, with solid MoO2 favoured", "300 to 325 °C": "self-limited growth, with solid MoO2 favoured", "350 to 650 °C": "self-limited growth"}, "°C": [100, 150, 200, 250, 300, 350, 400], "Mo in a cycle": [0, 0, 0, 0, 5.6, 6.3, 6.5], "Mo from the precursor alone, with no sink for its carbon": [0.012, 0, 0.013, 0, 0, 0, 0], "Mo from the precursor alone, if its residues can form solids, and its carbon graphite, with no barrier": [0.013, 0, 0.04, 0.35, 5.1, 37, 180], "C left in broken ligands by its first dose": [0.48, 5.0, 6.2, 7.7, 8.3, 9.1, 9.1], "at_275_°C_where_the_cycles_give_no_growth": {"left_on_each_nm2": {"O*": 12, "MoO3*": 4.1, "MoO(Cp)*": 2.6, "Mo*": 0.57}, "most_limiting_step": "The face is still slowly filling with C and O, of which the doses remove less than they bring."}}, "RPBE": {"outcomes": {"50 to 325 °C": "no growth of Mo, with solid Mo4O11 favoured", "350 °C": "self-limited growth, with solid Mo4O11 favoured", "375 °C": "etching", "400 °C": "no growth of Mo", "425 to 525 °C": "self-limited growth", "550 to 650 °C": "etching"}, "°C": [100, 150, 200, 250, 300, 350, 400], "Mo in a cycle": [0, 0, 0, 0, 0, 0.25, 0.14], "Mo from the precursor alone, with no sink for its carbon": [0.0064, 0, 0, 0, 0, 0, 0.023], "Mo from the precursor alone, if its residues can form solids, and its carbon graphite, with no barrier": [0.0074, 0.015, 0.01, 0, 0, 0, 0.23], "C left in broken ligands by its first dose": [0.04, 2.2, 8.6, 7.8, 7.8, 8.2, 8.5], "at_325_°C_where_the_cycles_give_no_growth": {"left_on_each_nm2": {"O*": 24, "MoO(Cp)*": 2.6, "Mo*": 1.3}, "most_limiting_step": "The face is still slowly filling with C and O, of which the doses remove less than they bring."}}, "rev-vdW-DF2, if every adsorbate crowds every other": {"50 °C": "no growth of Mo, with solid MoO2 favoured", "75 to 450 °C": "no growth of Mo, with solid C favoured", "475 °C": "no growth of Mo, with solid MoO2 favoured", "500 to 600 °C": "self-limited growth, with solid C favoured", "625 °C": "no growth of Mo, with solid MoO2 favoured", "650 °C": "etching, with solid MoO2 favoured"}}, "one_simulated_cycle": {"about": "Cycle 5 of rev-vdW-DF2's simulation at 375 °C, on each nm². Only the largest amounts are given.", "doses": [{"dose": "MoCp(CO)2(NO)", "gases_given_off_less_taken_up": {"CO(g)": 22, "H2(g)": 13, "MoCp(CO)2(NO)(g)": -5.5, "CO2(g)": 4.2, "N2(g)": 2.2, "HCN(g)": 1.2, "CpH(g)": 0.029}, "left_after_its_purge": {"C2*": 5.8, "MoO2*": 2.9, "O*": 1.4, "MoO3*": 1.0, "Mo*": 0.84, "N*": 0.053}}, {"dose": "O2", "gases_given_off_less_taken_up": {"O2(g)": -18, "CO2(g)": 12}, "left_after_its_purge": {"O*": 13, "MoO3*": 3.0, "MoO2*": 0.94, "Mo*": 0.84, "N*": 0.053}}]}, "simulated_window_up_to_400_°C": {"rev-vdW-DF2": "325 to 400 °C", "r²SCAN+rVV10": "375 to 400 °C", "optB88-vdW": "350 to 400 °C", "RPBE": "none", "agreement": "The functionals disagree on whether there is one.", "rev-vdW-DF2, if every adsorbate crowds every other": "none", "what the precursor's own deposition leaves of each window if its carbon can also become graphite with no barrier": {"rev-vdW-DF2": "325 to 350 °C", "r²SCAN+rVV10": "none", "optB88-vdW": "none"}, "caveat": "Within rev-vdW-DF2's window, a long dose of the precursor by itself favours solid MoC. It might go on decomposing on that solid, which the model can't show, so a real window may end far lower.", "solids_within_a_cycle": "At 375 °C rev-vdW-DF2 favours solid C after MoCp(CO)2(NO), by 0.74 eV an atom; and MoO2 after O2, by 1.53 eV an atom. The model keeps such atoms on top, for another dose to remove, so a real film may be less pure, or that solid.", "self-limited growth, without the window's other conditions": {"rev-vdW-DF2": "300 to 400 °C", "r²SCAN+rVV10": "300 to 400 °C", "optB88-vdW": "300 to 400 °C", "RPBE": "350 °C"}}}